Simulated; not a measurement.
{"formula": "SnGe3Te4", "space_group": "R3m", "property": "Seebeck coefficient against doping and temperature", "of": {"carriers": "holes"}, "method": {"name": "Boltzmann equation at a constant relaxation time, on HSE06's bands with spin–orbit coupling, as our own script fitted them to its levels and r²SCAN's", "program": "The DFT code and BoltzTraP2 26.3.1", "known_error": "In our tests on five undoped semimetals at 300 K, it had the wrong sign in two, and missed the measured coefficients by 8 to 79 μV/K, while it gave another, Fe₂VAl, a false gap of about 1 eV. In later tests with the DFT code on ScAs and WSi₂, whose bands overlap by over 1 eV, it had the right signs, and missed their small coefficients by up to 7 μV/K. In our tests on 16 doped crystals with gaps under 1 eV in r²SCAN, it missed 66 measured coefficients by 20 μV/K in the median, and nine in ten by under 70."}, "notes": ["BoltzTraP2 interpolated the bands from 247 k-points that symmetry leaves distinct, and misses further points near the edges by about 5 meV.", "The undoped values hang on the gap, and the coefficient above all on the assumption that electrons and holes have the same relaxation time. At 300 K they hold only for a perfect crystal, since a real one's defects can outnumber so few carriers.", "Each mass is that of one parabolic band with as many holes and the same conductivity or Seebeck coefficient. Those are of the holes alone, and count the undoped crystal's own among them.", "The values without an axis are for grains of all orientations side by side.", "While one sign of carrier conducts, the coefficient depends on how the relaxation time changes with energy, and not on its length. The second set of values has scattering in proportion to the density of states, which in doped crystals missed measurements by more, nearly always falling short, and sometimes had the wrong sign.", "Doping only moves the Fermi level in the static crystal's bands, which is crude at 10²¹ per cm³. Phonon drag and polarons are left out, and whether the crystal can be so doped or so heated isn't calculated.", "The remaining notes are on the crystal's structure and ground state.", "The ground state's two gaps alone don't show whether spin–orbit coupling has inverted the bands."], "caution": "Some of these results are doubtful; see the notes after them.", "structure": {"cell": {"a": 8.494, "c": 11.069}, "sites": [["Sn", "3a", 0, 0, 0], ["Ge", "9b", 0.1666, 0.8334, 0.315], ["Te", "3a", 0, 0, 0.5189], ["Te", "9b", 0.1694, 0.8306, 0.8517]], "relaxed_in": "r²SCAN+rVV10", "starting_structure": "an ordered model of a disordered alloy, made by putting other elements into a structure from the Materials Project or the Crystallography Open Database and relaxing it with the learned potential PET-OMat"}, "values": {"net_doping_per_cm3": [1e+18, 1e+19, 1e+20, 1e+21], "seebeck_coefficient_microvolt_per_K": {"300 K": [204, 80, 90, null], "600 K": [109, 182, 151, null], "900 K": [43, 174, 199, null]}, "seebeck_coefficient_with_scattering_by_density_of_states_microvolt_per_K": {"300 K": [138, 17, -14, null], "600 K": [146, 64, -4, null], "900 K": [102, 91, 20, null]}, "seebeck_coefficient_by_axis_microvolt_per_K": {"a": {"300 K": [208, 86, 97, null], "600 K": [155, 201, 161, null], "900 K": [101, 217, 209, null]}, "c": {"300 K": [198, 71, 70, null], "600 K": [44, 148, 124, null], "900 K": [-50, 91, 170, null]}}, "conductivity_over_relaxation_time_1e18_per_ohm_m_s": {"300 K": [0.23, 1.6, 9.5, null], "600 K": [0.41, 1.4, 9.7, null], "900 K": [1.4, 1.8, 9.4, null]}, "conductivity_over_relaxation_time_by_axis_1e18_per_ohm_m_s": {"a": {"300 K": [0.2, 1.5, 11, null], "600 K": [0.36, 1.3, 11, null], "900 K": [1.3, 1.8, 11, null]}, "c": {"300 K": [0.29, 1.9, 7.3, null], "600 K": [0.51, 1.5, 7.4, null], "900 K": [1.6, 1.8, 7.1, null]}}, "undoped_seebeck_coefficient_microvolt_per_K": {"300 K": 75, "600 K": 23, "900 K": 22}, "undoped_seebeck_coefficient_with_scattering_by_density_of_states_microvolt_per_K": {"300 K": 255, "600 K": 147, "900 K": 101}, "undoped_seebeck_coefficient_by_axis_microvolt_per_K": {"a": {"300 K": 143, "600 K": 78, "900 K": 81}, "c": {"300 K": 2, "600 K": -47, "900 K": -69}}, "undoped_conductivity_over_relaxation_time_1e18_per_ohm_m_s": {"300 K": 0.025, "600 K": 0.36, "900 K": 1.3}, "undoped_conductivity_over_relaxation_time_by_axis_1e18_per_ohm_m_s": {"a": {"300 K": 0.02, "600 K": 0.3, "900 K": 1.2}, "c": {"300 K": 0.037, "600 K": 0.48, "900 K": 1.6}}, "undoped_carriers_of_each_sign_per_cm3": {"300 K": 6.8e+16, "600 K": 1.4e+18, "900 K": 6.7e+18}, "fermi_level_below_the_valence_band_top_eV": {"300 K": [0.01, 0.12, 0.31, null], "600 K": [-0.02, 0.08, 0.28, null], "900 K": [-0.02, 0.03, 0.24, null]}, "conductivity_mass_in_electron_masses": {"300 K": [0.12, 0.17, 0.3, null], "600 K": [0.17, 0.21, 0.29, null], "900 K": [0.24, 0.25, 0.3, null]}, "seebeck_mass_in_electron_masses": {"300 K": [0.1, 0.13, 0.69, null], "600 K": [0.16, 0.2, 0.67, null], "900 K": [0.34, 0.38, 0.7, null]}, "highest_power_factor_over_relaxation_time_1e10_W_per_m_K2_s": {"300 K": 11, "600 K": 35, "900 K": 57}, "doping_at_that_power_factor_per_cm3": {"300 K": 5e+20, "600 K": 4e+20, "900 K": 4e+20}, "seebeck_coefficient_at_that_power_factor_microvolt_per_K": {"300 K": 49, "600 K": 100, "900 K": 129}, "with_a_coefficient_of_at_least_100_microvolt_per_K": {"highest_power_factor_over_relaxation_time_1e10_W_per_m_K2_s": {"300 K": 1.1}, "doping_at_that_power_factor_per_cm3": {"300 K": 3e+18}, "seebeck_coefficient_at_that_power_factor_microvolt_per_K": {"300 K": 130}}, "gap_of_these_bands_eV": 0.17}, "ground_state": {"method": "r²SCAN+rVV10", "program": "dft", "energy_above_hull_meV_per_atom": 38, "magnetic_order": "none"}, "notes_on_the_results": {"notes": ["The bands are r²SCAN's, corrected by a fit to HSE06's own levels at 48 k-points. Near the edges the fit misses a point that is left out of it by about 10 meV, on average.", "The bands have a gap of 0.17 eV, against a gap of 0.10 eV in r²SCAN with spin–orbit coupling.", "Within 0.3 eV of their top, the valence bands have maxima at the zone-boundary point k = (0, 0, 1.5) (one valley). Here k is in the reciprocal axes of the conventional cell. Near the conduction band's bottom the fit misses one of HSE06's own levels by 26 meV. Valleys with a barrier of under 15 meV between them count as one.", "The undoped crystal's own electrons and holes change the coefficient by 10 μV/K or more up to 10¹⁸ per cm³ at 600 K and up to 10¹⁹ at 900 K, and the second set's often at heavier doping and lower temperature too. Those values hang on the gap, and on giving electrons and holes the same relaxation time.", "A null Seebeck coefficient at one doping is where the Fermi level would lie over 0.5 eV beyond the gap, which wasn't calculated.", "The highest power factor is sought among the dopings of 10¹⁷ to 10²¹ per cm³ that give the coefficient the carriers' own sign, and leave the Fermi level within 0.5 eV of the gap. At 300 K its coefficient is under 100 μV/K in size, so the carriers' own conduction of heat would leave a poor thermoelectric.", "The remaining notes are on the crystal's structure and ground state.", "In r²SCAN+rVV10, a gap as narrow as this crystal's is often half the real one, or less."]}, "run_times": {"this_property": ["r²SCAN single point, 2 runs (8 atoms): 8 s (196 k-points) and 11 s (50 k-points) on 4 vCPUs.", "r²SCAN single point with band energies, 2 runs (8 atoms, 108 k-points): 21 s (bands at 28 k-points) and 23 s (bands at 69 k-points) on 4 vCPUs (Intel Xeon).", "r²SCAN+SOC single point with band energies, 8 runs (8 atoms, 108 k-points): from 9 s (bands at 6 k-points) to 39 s (bands at 78 k-points) on 16 vCPUs, summing to 3.2 min.", "Gaussian-process model of a hybrid's correction to the bands, 4 runs: 2 to 3 s each on 4 vCPUs (AMD EPYC), summing to 9 s.", "HSE06+SOC single point with band energies, 3 runs (8 atoms, 3×3×3 k-mesh, light settings): from 3.3 min (bands at 12 k-points) to 4.4 min (bands at 18 k-points) on 16 vCPUs (AMD EPYC), summing to 11 min.", "BoltzTraP2, band interpolation and Boltzmann transport (8 atoms, 24 bands, 247 irreducible k-points): 14 s on 4 vCPUs (AMD EPYC).", "BoltzTraP2, band interpolation and search for valleys (8 atoms, 24 bands, 247 irreducible k-points): 12 s on 4 vCPUs (AMD EPYC).", "Together these used 4.0 vCPU-hours."]}}